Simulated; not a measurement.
{"formula": "BaSrCeZrO6", "space_group": "P-1", "property": "effective masses", "method": {"name": "r²SCAN without spin–orbit coupling or phonons, as the bare bands' conductivity masses, averaged over each edge's carriers at 300 K", "program": "The DFT code and BoltzTraP2 26.3.1"}, "notes": ["A carrier's mass is the harmonic mean over directions.", "The distance to the next band is the least at one k-point, among the states within 0.1 eV of the edge.", "Values are capped at 50 mₑ. A heavier mass is only rough, and the interpolation's noise can make it far too light.", "Coordinates of k are in the reciprocal axes of the conventional cell.", "The remaining notes are on the crystal's structure and ground state.", "The gap in r²SCAN is typically 20 to 30% too narrow, by our tests."], "caution": "Some of these results are doubtful; see the notes after them.", "structure": {"cell": {"a": 6.021, "b": 6.04, "c": 8.517, "alpha": 90.22, "beta": 90.17, "gamma": 89.8}, "sites": [["Ba", "2i", 0.0056, 0.5212, 0.75], ["Sr", "2i", 0.4943, 0.0296, 0.7511], ["Ce", "1a", 0, 0, 0], ["Ce", "1h", 0.5, 0.5, 0.5], ["Zr", "1b", 0, 0, 0.5], ["Zr", "1e", 0.5, 0.5, 0], ["O", "2i", 0.0827, -0.0045, 0.2584], ["O", "2i", 0.2112, 0.2734, 0.5309], ["O", "2i", 0.2254, 0.2902, 0.9713], ["O", "2i", 0.2758, 0.7929, 0.5489], ["O", "2i", 0.2972, 0.7804, 0.9526], ["O", "2i", 0.436, 0.5412, 0.2415]], "relaxed_in": "r²SCAN", "starting_structure": "a calculated one from the Materials Project"}, "values": {"electron_mass_mₑ": "over 50", "electron_masses_by_direction_mₑ": {"at 11° from [111]": "over 50", "at 20° from [1−1−1]": "over 50", "at 16° from [01−1]": "over 50"}, "electron_density_of_states_mass_mₑ": "over 50", "conduction_bottom_at": "zone-boundary point k = (0.5, 0, −0.5)", "distance_to_the_next_conduction_band_eV": 0.0, "hole_mass_mₑ": 3.5, "hole_masses_by_direction_mₑ": {"at 6° from c": 2.4, "at 11° from [1−10]": 3.5, "at 9° from [110]": 7.0}, "hole_density_of_states_mass_mₑ": 9.4, "effective_density_of_valence_states_at_300_K_per_cm3": 7.3e+20, "valence_top_at": "near k = (0.46, −0.46, 0.33)", "distance_to_the_next_valence_band_eV": 0.0}, "ground_state": {"method": "r²SCAN", "program": "dft", "energy_above_hull_meV_per_atom": 37, "magnetic_order": "none"}, "notes_on_the_results": {"notes": ["The conduction band comes within 0.02 eV of its bottom at a point near k = (0.46, −0.46, 0.33) too.", "Electrons, whose edge lies at the zone-boundary point k = (0.5, 0, −0.5): 1500 mₑ at 11° from [111], 4200 at 20° from [1−1−1] and 6100 at 16° from [01−1], with a harmonic mean of 2900. Their band comes within 0.02 eV of that edge at a point near k = (0.46, −0.46, 0.33), where the gap counts as direct. Their density-of-states mass, with all bands and valleys, is 52 mₑ. At the edge's own wavevector, the next band lies 0.01 eV higher. Among the states within 0.1 eV of the edge, that vertical distance falls to zero.", "The conduction band may be cerium's 4f, which r²SCAN misplaces.", "A check of the slopes at some points suggests that the interpolation makes the holes about 11% too heavy.", "The remaining notes are on the crystal's structure and ground state.", "Learned potentials relaxed some other structures of this formula and put them higher, and DFT didn't calculate them, so one may still be lower."], "on_the_method": {"known_error": "We have no test on bands as narrow as its electrons' and holes', whose masses depend strongly on the functional, and whose real carriers often hop as small polarons."}}, "run_times": {"this_property": ["r²SCAN single point with band energies, 5 runs (20 atoms, 36 k-points): from 21 s (bands at 98 k-points) to 48 s (bands at 320 k-points) on 16 vCPUs (Intel Xeon), summing to 2.7 min.", "r²SCAN single point with band energies (20 atoms, 36 k-points, bands at 1 k-point): 34 s on 4 vCPUs (Intel Xeon).", "BoltzTraP2, band interpolation and Boltzmann transport (20 atoms, 18 bands, 627 irreducible k-points): 12 s on 4 vCPUs (AMD EPYC).", "Together these used 46 vCPU-minutes."]}}